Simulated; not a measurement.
{"formula": "LaAgIn", "space_group": "P-62m", "property": "Bader charges", "method": {"name": "r²SCAN, with Bader's analysis of the density", "program": "our DFT code", "known_error": "In our tests on over 100 crystals, our DFT code's and VASP's mean charges of an element differed by 0.01 e in the median, and by about 0.3 e at most, in perchlorates, where our DFT code's match a calculation with all the electrons."}, "notes": ["Sites are numbered by element in the order of the structure's list, and are given only where an element's atoms differ by 0.05 e or more.", "A Bader charge is not an oxidation state: in a salt it's usually smaller, and in an alloy it also counts how the atoms share the space.", "Our own script averages the atoms' charges, and gives any maximum of the density on a bond between two like atoms of a non-metal or metalloid to those atoms.", "Electrons between the atoms, as in an electride, count as an atom's unless the density has a maximum there."], "values": {"mean_charges_e": {"La": 1.4, "Ag": -1.01, "In": -0.39}, "charges_of_unlike_sites_e": {"Ag1": -0.82, "Ag2": -1.1}, "mean_basin_volumes_Å3": {"La": 24.4, "Ag": 26.0, "In": 27.3}}, "structure": {"cell": {"a": 7.834, "c": 4.386}, "sites": [["La", "3f", 0.4161, 0, 0], ["Ag", "1a", 0, 0, 0], ["Ag", "2d", "1/3", "2/3", 0.5], ["In", "3g", 0.7556, 0, 0.5]], "relaxed_in": "r²SCAN", "starting_structure": "a calculated one from the Open Quantum Materials Database"}, "ground_state": {"method": "r²SCAN", "program": "our DFT code", "energy_above_hull_meV_per_atom": 26, "magnetic_order": "none"}, "notes_on_the_results": {"notes": ["The remaining notes are on the crystal's structure and ground state.", "The crystal lies 26 meV per atom above another structure of this formula, one from Alexandria in space group Imm2."]}, "run_times": {"this_property": ["Our DFT code, r²SCAN single point with Bader charges (9 atoms, 539 k-points): 52 s on 4 vCPUs (AMD EPYC)."]}}